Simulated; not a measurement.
{"formula": "PbLu2S4", "space_group": "Pnma", "property": "spin–orbit splittings at the band edges", "method": {"name": "r²SCAN with spin–orbit coupling", "program": "dft", "known_error": "In our tests on 11 semiconductors with no atom heavier than tellurium, r²SCAN's split-off energies were typically 5% under the measured ones (in Carrier and Wei, arXiv:cond-mat/0403409), while its gaps are usually too narrow, and its spin splittings have had only one test against measurement (Sakano et al., arXiv:1205.3005)."}, "notes": ["The bands, and so the gap, were made self-consistent with spin–orbit coupling, with no atom moved.", "The crystal has an inversion, which with time reversal keeps every level twofold, so no band's spins are split.", "The ground state's gap with the coupling is from another run, whose band edges were sought in another way.", "Coordinates of k are in the reciprocal axes of the conventional cell.", "The remaining notes are on the crystal's structure and ground state.", "The gap in r²SCAN is typically 20 to 30% too narrow, by our tests.", "With spin–orbit coupling a gap in r²SCAN is usually too narrow, so it needn't be nearer the real one than the gap without."], "caution": "The crystal's structure or ground state is in some doubt; see the notes after the results.", "values": {"r²SCAN_gap_without_the_coupling_eV": 2.39, "r²SCAN_gap_with_the_coupling_eV": 2.06, "valence_top_at": "Γ", "conduction_bottom_at": "near k = (0, 0.4, 0.46)", "valence_spin_splitting_meV": 0, "valence_spin_splitting_coefficient_α_eV_Å": 0, "conduction_spin_splitting_meV": 0, "conduction_spin_splitting_coefficient_α_eV_Å": 0}, "structure": {"cell": {"a": 12.059, "b": 3.889, "c": 14.047}, "sites": [["Pb", "4c", 0.2525, 0.25, 0.1675], ["Lu", "4c", 0.0605, 0.25, 0.3858], ["Lu", "4c", 0.0859, 0.25, 0.9044], ["S", "4c", 0.0883, 0.25, 0.5732], ["S", "4c", 0.2973, 0.25, 0.8353], ["S", "4c", 0.3766, 0.25, 0.5323], ["S", "4c", 0.461, 0.25, 0.2827]], "relaxed_in": "r²SCAN", "starting_structure": "a calculated one from the Materials Project"}, "ground_state": {"method": "r²SCAN", "program": "dft", "energy_above_hull_meV_per_atom": 0, "magnetic_order": "none"}, "notes_on_the_results": {"notes": ["Without the coupling, neither edge is a threefold level that lies clear of the other bands, so no split-off energy is given.", "The remaining notes are on the crystal's structure and ground state.", "The ground state's band edges weren't searched for again with spin–orbit coupling, so its gap with that may be too wide."]}, "run_times": {"this_property": ["r²SCAN+SOC single point with band energies (28 atoms, 20 k-points, with a search for the band edges over many further k-points): 25 s on 16 vCPUs (AMD EPYC)."]}}